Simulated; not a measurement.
{"formula": "NaLi3Pa2S6", "space_group": "C2/m", "property": "relaxed structure and formation energy", "method": {"name": "r²SCAN", "program": "dft", "known_error": "On compounds of Pa to Cm in our tests, with or without rVV10, it missed over 50 measured formation enthalpies by 0.07 to 0.08 eV per atom and 147 volumes by 2.2% on average. Its competing phases and elements may have used any of our builds. Put on one zero, their energies agreed within 0.13 meV per atom in nine of ten, but about one magnetic run in fifty ended in another state."}, "notes": ["A learned potential took the relaxation's first steps, and DFT finished it. No distortion of lower symmetry was looked for, except any that an order of spins or orbitals brings, so the crystal may be unstable against one.", "The values with spin–orbit coupling rest on a further run, with no atom moved and the spins started along c. All the others leave it out. With Pa to Cm we haven't tested the coupling's effect on the formation energy against measurement, and it can differ much between functionals and between programs.", "In our tests the cohesive energies of Th to Cm missed by up to 1 eV per atom.", "A label such as Li1 counts that element's sites, in the structure's order.", "The formation energy is relative to bcc Na, bcc Li, tetragonal Pa and orthorhombic S₈.", "Our list of phases has no other structure of this formula, so none was compared.", "Few compounds of Pa have been made, so a missing competing phase is likelier than usual.", "A partly filled 5f shell has several states in r²SCAN, and a calculation can end in one that is up to 0.1 eV per atom above the lowest, with another gap and another ranking of the magnetic orders.", "The moments on protactinium are the spins alone, without the orbital moment, which opposes the spin and is usually as large or larger. The real moments on protactinium, and their order, may be quite different, or they may vanish.", "Protactinium has no stable isotope, so this crystal is radioactive.", "Its two gaps alone don't show whether spin–orbit coupling has inverted the bands.", "r²SCAN can give a metal moments that are too large, or that the real one lacks, and can choose the wrong order."], "caution": "Some of these results are doubtful; see the notes after them.", "structure": {"cell": {"a": 16.627, "b": 3.896, "c": 7.852, "beta": 101.6}, "sites": [["Na", "2a", 0, 0, 0], ["Li", "2c", 0, 0, 0.5], ["Li", "4i", 0.3392, 0, 0.1601], ["Pa", "4i", 0.3418, 0, 0.6798], ["S", "4i", 0.1713, 0, 0.5775], ["S", "4i", 0.1728, 0, 0.086], ["S", "4i", 0.4998, 0, 0.7339]], "relaxed_in": "r²SCAN", "before_relaxation": {"source": "a calculated one from the Alexandria database", "space_group": "C2/m", "cell": {"a": 16.558, "b": 3.935, "c": 7.824, "beta": 101.64}, "sites": [["Na", "2a", 0, 0, 0], ["Li", "2c", 0, 0, 0.5], ["Li", "4i", 0.3402, 0, 0.1684], ["Pa", "4i", 0.3397, 0, 0.6759], ["S", "4i", 0.1689, 0, 0.5772], ["S", "4i", 0.1745, 0, 0.0919], ["S", "4i", 0.4987, 0, 0.7335]]}}, "values": {"formation_energy_eV_per_atom": -1.689, "energy_above_hull_meV_per_atom": 45, "cohesive_energy_eV_per_atom": 4.71, "band_gap_eV": 0.0, "states_at_fermi_level_per_eV_per_atom": 0.18, "unenhanced_sommerfeld_coefficient_mJ_per_K2_per_mol_of_atoms": 0.43, "density_g_per_cm3": 4.66, "volume_Å3_per_atom": 20.76, "magnetic_order": "antiferromagnetic", "kind_of_order_is_decided_in_this_method": false, "net_moment_μB_per_formula_unit": 0.0, "formation_energy_with_spin_orbit_eV_per_atom": -1.694, "band_gap_with_spin_orbit_eV": 0.07, "dimensions_of_bonding": 3, "is_polar": false, "nearest_neighbours_Å": {"Pa–S": 2.58, "Li–S": 2.64, "Na–S": 2.82}, "neighbours": {"Na": "6 S (2 at 2.82 and 4 at 2.86 Å) [NaS₆ octahedron, angles 86 to 94°]", "Li1": "6 S (4 at 2.68 and 2 at 2.79 Å) [LiS₆ octahedron, angles 87 to 93°]", "Li2": "6 S at 2.64 to 2.87 Å [LiS₆ octahedron, angles 86 to 99°]", "Pa": "6 S at 2.58 to 2.79 Å [PaS₆ octahedron, angles 82 to 97°]", "S1": "3 Pa (2 at 2.78 and 1 at 2.79 Å) and 3 Li (1 at 2.79 and 2 at 2.87 Å)", "S2": "3 Li (1 at 2.71 and 2 at 2.72 Å), 2 Pa at 2.72 Å and 1 Na at 2.82 Å", "S3": "1 Pa at 2.58 Å, 3 Li (1 at 2.64 and 2 at 2.68 Å) and 2 Na at 2.86 Å"}, "shortest_distances_of_other_pairs_Å": {"Na–Li": 3.72, "Li–Pa": 3.77, "Na–Pa": 3.79, "Na–Na": 3.9, "Li–Li": 3.9, "Pa–Pa": 3.9}, "lowest_mixture_of_other_formulas": [{"formula": "Li2PaS3", "space_group": "C2/m", "share_of_atoms": 0.75, "formation_energy_eV_per_atom": -1.726, "structure_is_by_analogy": true}, {"formula": "Na2PaS3", "space_group": "C2/m", "share_of_atoms": 0.25, "formation_energy_eV_per_atom": -1.759, "structure_is_by_analogy": true}], "energy_above_that_mixture_meV_per_atom": 45}, "notes_on_the_results": {"notes": ["The hull is built from a list of measured and predicted phases of these elements, in the same method. Most of those were relaxed by a learned potential and then loosely by DFT, which in a few left the potential's cell as it was. Where a further search of such a phase's structure and magnetic order ended lower and lowers the hull, that result counts.", "The states at the Fermi level are averaged over about 0.1 eV. Its bands overlap so little that this average may be what gives it most of them, so they and the Sommerfeld coefficient are only rough.", "Through its 6 S, Na shares edges with 2 Na, 6 Li and 4 Pa, and corners with 6 Li. Through its 6 S, Li1 shares edges with 2 Na, 6 Li and 4 Pa, and corners with 4 Na and 2 Pa. Through its 6 S, Li2 shares edges with 2 Na, 6 Li and 4 Pa, and corners with 1 Na and 5 Pa. Through its 6 S, Pa shares edges with 2 Na, 6 Li and 4 Pa, and corners with 6 Li.", "The magnetic order is undecided, since the lowest states are too close to rank with confidence.", "Any gap is under 0.05 eV, as the valence and conduction bands touch or nearly do. r²SCAN puts the filled 5f levels of protactinium too high and the empty ones too low, which can close a gap.", "Its bands, in r²SCAN, touch or overlap only slightly, and that functional can close a real gap."]}, "run_times": {"relaxation_and_ground_state": ["The learned potential PET-MAD, first guess at the structure, which DFT may not use (12 atoms): 16 s on 4 vCPUs (AMD EPYC).", "r²SCAN single point, 2 runs (12 atoms): 11 s (162 k-points, light settings) and 12 s (36 k-points, spin-polarised) on 4 vCPUs (Intel Xeon).", "r²SCAN single point, 19 runs (spin-polarised): from 9 s (24 atoms, 80 k-points, light settings) to 3.8 min (24 atoms, 240 k-points) on 16 vCPUs, summing to 12 min.", "r²SCAN relaxation, 2 runs (spin-polarised, 7 steps): 44 s (24 atoms, 36 k-points) and 51 s (12 atoms, 160 k-points) on 16 vCPUs (Intel Xeon).", "r²SCAN single point with band energies, 2 runs (24 atoms, 240 k-points, spin-polarised): 1.9 min (bands at 159 k-points) and 1.9 min (bands at 47 k-points) on 16 vCPUs (Intel Xeon).", "r²SCAN single point with density of states (24 atoms, 40 k-points, 320-point k-mesh for the density of states, spin-polarised): 65 s on 16 vCPUs (Intel Xeon).", "r²SCAN+SOC single point with density of states (24 atoms, 40 k-points, 320-point k-mesh for the density of states): 19 min on 16 vCPUs (Intel Xeon).", "r²SCAN+SOC single point with band energies, 2 runs (24 atoms, 40 k-points): 62 s (bands at 11 k-points) and 81 s (with a search for the band edges over many further k-points) on 16 vCPUs (Intel Xeon).", "Together these used 11 vCPU-hours."]}}